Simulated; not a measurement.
{"material": "amorphous Ti₇₅La₂₅ oxide", "family": "optical oxide films and glasses", "design": {"base": "Ti", "second": "La", "second_percent": 25, "third": null, "third_percent": 0, "fourth": null, "fourth_percent": 0}, "nominal_atomic_percent": {"La": 8.7, "O": 65.22, "Ti": 26.09}, "method": "One cell of this glass, which learned potentials quenched from the melt and DFT then relaxed. One cell's values scatter about the glass's. Springs kept the hot anions from pairing. So fast a quench leaves more disorder than a real glass has, and the composition may really crystallise or unmix. VASP then calculated the cells in r²SCAN+rVV10 at one k-point, without spin. A cell counts as relaxed if no force is over 0.15 eV/Å. A learned potential proposes how the ions follow a strain or a field, and directions in which it slides are pinned. That can leave one cell's modulus a fifth too high. The moduli are Voigt's averages, an upper bound. Neighbours are counted within 1.32 times the cation's usual distance to its three nearest anions, and their means are over the cations. The mean bond length averages each kind of bond's median. The formation energy is from the elements' crystals and molecules, whose runs had their own cutoff and k-meshes, with no correction. The electrons' responses are plain r²SCAN's. The spectrum is of independent electrons on a finer mesh, with the empty bands raised by HSE06's shift. Tauc's line is fitted where α is 30,000 to 200,000 per cm, and no gap is given where it ends well below the cells' lowest transitions. The index is at 633 nm, from ε∞ in a finite field, with that spectrum's dispersion.", "check_against_measurements": {"summary": "Against measurements on dense films and bulk glasses of oxides and oxynitrides, this method's mean error, and its root-mean-square error in a change, were: density 1% low and 5% (45 cases); Young's modulus 18% low and 21% (29 cases); index 1% high and 3% (34 cases); dielectric constant κ 3% low and 37% (76 cases); Tauc gap 13% low and 23% (31 cases, and 1 with no value). Over amorphous materials of all sorts, they were 1% high and 2% for 50 bond lengths, and 1% high and 13% for 53 coordination numbers. No formation energy or thermal conductivity was compared.", "properties": {"density": {"bar": "met", "least_change_taken_as_resolved": "12%"}, "Young's modulus": {"bar": "missed, with an error in a change of 21% (23% among films), against a bar of 11% and 64% for predicting no change", "least_change_taken_as_resolved": "26%"}, "refractive index": {"bar": "missed, with an error in a change of 4.1% among films, against a bar of 3.5% and 19% for predicting no change", "least_change_taken_as_resolved": "7%"}, "dielectric constant κ": {"bar": "missed, with an error in a change of 37% (45% among films), against a bar of 15% and 90% for predicting no change", "least_change_taken_as_resolved": "57%"}, "Tauc gap": {"bar": "missed, with an error in a change of 23%, against a bar of 9% and 39% for predicting no change", "least_change_taken_as_resolved": "26%"}, "mean bond length": {"bar": "missed, with an error in a change of 2.7% among films, against a bar of 2% and 22% for predicting no change", "least_change_taken_as_resolved": "4%"}, "mean coordination number": {"bar": "missed, with an error in a change of 13% (15% among films), against a bar of 10% and 69% for predicting no change", "least_change_taken_as_resolved": "17%"}}}, "atoms_in_the_cell": {"La": 8, "O": 64, "Ti": 26}, "density_g_per_cm3": 4.522, "youngs_modulus_gpa": 94.565, "mean_coordination": 6.029, "mean_bond_length_angstrom": 2.119, "formation_energy_ev_per_atom": -3.455, "static_dielectric_constant": 25.154, "refractive_index": 2.258, "tauc_gap_ev": 4.224, "bulk_modulus_gpa": 97.118, "shear_modulus_gpa": 35.346, "electronic_dielectric_constant": 4.841, "hse06_gap_between_levels_at_gamma_ev": 4.258, "failures": [], "structure_from_the_learned_potential": {"cubic_cell_side_angstrom": 10.746, "positions_angstrom": {"La": [[0.364, 8.238, 7.065], [4.33, 7.554, 4.645], [6.936, 8.497, 8.943], [5.892, 4.852, 9.971], [7.555, 8.23, 2.186], [7.552, 5.714, 5.884], [3.798, 8.718, 0.831], [1.099, 2.915, 0.404]], "O": [[2.01, 1.695, 9.014], [6.611, 7.954, 5.434], [8.849, 7.643, 6.736], [8.669, 4.42, 10.303], [5.334, 3.474, 3.262], [9.968, 10.27, 1.605], [2.865, 10.032, 2.759], [4.609, 4.851, 1.304], [0.121, 2.022, 7.251], [1.85, 10.202, 0.206], [3.598, 1.654, 4.05], [1.143, 1.327, 2.392], [7.51, 6.099, 8.567], [8.358, 8.746, 0.021], [1.682, 10.326, 7.579], [2.861, 8.144, 6.726], [6.081, 2.776, 0.641], [7.937, 9.97, 3.903], [5.34, 4.23, 5.81], [7.057, 5.949, 1.078], [7.687, 0.506, 1.333], [1.91, 5.449, 0.406], [4.737, 0.837, 1.568], [0.669, 3.53, 4.525], [3.702, 1.059, 7.26], [4.854, 6.356, 7.07], [0.874, 8.455, 2.358], [4.969, 7.096, 9.773], [9.267, 4.385, 7.399], [2.29, 7.8, 9.521], [2.8, 5.668, 8.338], [5.473, 1.225, 9.224], [6.306, 1.178, 3.794], [8.587, 1.456, 6.853], [10.289, 9.681, 9.18], [1.262, 1.046, 5.238], [4.557, 3.702, 8.309], [6.203, 6.224, 3.708], [0.689, 5.548, 6.713], [7.23, 9.938, 7.041], [10.173, 3.819, 1.989], [7.764, 3.474, 4.978], [1.202, 5.725, 3.0], [10.52, 1.139, 10.308], [0.841, 7.295, 4.884], [3.01, 5.412, 5.16], [9.39, 1.666, 4.074], [9.078, 7.881, 4.001], [0.493, 4.313, 9.19], [9.887, 10.015, 5.888], [7.73, 0.35, 9.53], [2.28, 3.385, 6.838], [9.571, 6.602, 1.716], [9.662, 5.324, 4.476], [7.88, 4.137, 2.624], [3.521, 2.734, 10.712], [6.038, 1.757, 6.503], [5.322, 9.148, 2.848], [5.784, 9.659, 0.075], [2.642, 3.507, 2.394], [3.574, 6.975, 2.428], [4.242, 9.923, 5.236], [4.633, 9.176, 8.2], [10.482, 6.756, 9.092]], "Ti": [[0.401, 3.896, 7.449], [6.131, 2.715, 4.968], [8.844, 5.02, 1.293], [3.905, 4.731, 6.757], [3.565, 9.895, 6.943], [8.114, 8.88, 5.579], [9.486, 3.704, 3.78], [1.927, 2.227, 3.741], [0.966, 0.064, 9.405], [9.144, 10.397, 10.632], [1.946, 1.544, 6.896], [10.008, 1.019, 5.778], [7.947, 0.777, 3.16], [2.759, 5.416, 2.025], [1.474, 6.147, 9.522], [7.131, 0.878, 7.662], [9.178, 5.429, 8.869], [6.175, 0.693, 0.194], [1.185, 5.43, 4.923], [6.151, 4.97, 2.496], [3.806, 7.347, 8.322], [1.024, 10.218, 1.885], [4.545, 2.731, 1.64], [10.621, 7.243, 3.236], [3.917, 2.149, 8.975], [4.409, 10.683, 3.443]]}}, "structure_relaxed_by_dft": {"cubic_cell_side_angstrom": 10.746, "positions_angstrom": {"La": [[0.377, 8.234, 7.107], [4.353, 7.56, 4.652], [6.918, 8.496, 8.929], [5.831, 4.888, 9.967], [7.565, 8.265, 2.158], [7.516, 5.704, 5.903], [3.807, 8.708, 0.827], [1.101, 2.916, 0.406]], "O": [[2.026, 1.677, 9.012], [6.618, 7.956, 5.454], [8.864, 7.611, 6.721], [8.712, 4.428, 10.298], [5.35, 3.452, 3.226], [9.988, 10.222, 1.561], [2.886, 10.07, 2.717], [4.602, 4.864, 1.312], [0.131, 2.01, 7.257], [1.861, 10.18, 0.196], [3.589, 1.657, 4.08], [1.136, 1.333, 2.373], [7.473, 6.099, 8.557], [8.363, 8.751, 10.724], [1.694, 10.323, 7.574], [2.874, 8.131, 6.72], [6.096, 2.784, 0.597], [7.948, 9.982, 3.902], [5.307, 4.215, 5.788], [7.058, 5.959, 1.079], [7.703, 0.492, 1.36], [1.898, 5.478, 0.419], [4.759, 0.863, 1.577], [0.663, 3.535, 4.542], [3.703, 1.058, 7.236], [4.862, 6.346, 7.069], [0.9, 8.48, 2.431], [4.95, 7.13, 9.778], [9.259, 4.394, 7.391], [2.252, 7.802, 9.451], [2.852, 5.637, 8.379], [5.414, 1.163, 9.249], [6.26, 1.145, 3.826], [8.598, 1.471, 6.85], [10.288, 9.7, 9.152], [1.248, 1.051, 5.227], [4.608, 3.678, 8.285], [6.201, 6.21, 3.724], [0.732, 5.552, 6.758], [7.269, 9.943, 7.044], [10.177, 3.836, 1.996], [7.721, 3.444, 4.952], [1.202, 5.741, 3.02], [10.541, 1.139, 10.306], [0.791, 7.282, 4.92], [2.996, 5.425, 5.181], [9.389, 1.659, 4.07], [9.06, 7.885, 3.994], [0.533, 4.295, 9.177], [9.891, 10.012, 5.912], [7.728, 0.399, 9.547], [2.294, 3.38, 6.851], [9.581, 6.61, 1.731], [9.639, 5.31, 4.504], [7.882, 4.121, 2.604], [3.524, 2.766, 10.69], [6.047, 1.758, 6.537], [5.328, 9.158, 2.852], [5.806, 9.652, 0.105], [2.641, 3.507, 2.398], [3.566, 6.985, 2.429], [4.225, 9.926, 5.225], [4.629, 9.18, 8.193], [10.471, 6.745, 9.109]], "Ti": [[0.371, 3.888, 7.445], [6.08, 2.704, 4.984], [8.851, 5.032, 1.288], [3.892, 4.737, 6.771], [3.56, 9.9, 6.936], [8.143, 8.86, 5.577], [9.463, 3.701, 3.778], [1.927, 2.231, 3.737], [0.98, 0.064, 9.403], [9.17, 10.394, 10.616], [1.95, 1.544, 6.881], [10.017, 1.015, 5.774], [7.912, 0.796, 3.181], [2.746, 5.423, 2.041], [1.472, 6.123, 9.512], [7.156, 0.877, 7.669], [9.151, 5.454, 8.862], [6.197, 0.691, 0.183], [1.168, 5.429, 4.95], [6.156, 4.973, 2.493], [3.789, 7.354, 8.309], [1.044, 10.223, 1.884], [4.56, 2.736, 1.601], [10.623, 7.254, 3.251], [3.916, 2.141, 8.952], [4.428, 10.691, 3.444]]}}, "run_times": ["melt and quench on the learned potential PET-MAD-S 1.6 (with VASP's single points, to correct its pressure), 6 runs (98 to 103 atoms): 4,573 to 11,417 s each on 4 vCPUs (AMD EPYC, Intel Xeon).", "r²SCAN+rVV10 relaxation in VASP, 6 runs (98 to 103 atoms): 588 to 1,511 s each on 16 vCPUs (AMD EPYC).", "r²SCAN response to a field in VASP, 4 runs (98 to 103 atoms): 1,563 to 3,011 s each on 16 vCPUs (AMD EPYC, Intel Xeon).", "r²SCAN+rVV10 force constants in VASP, 4 runs (98 to 103 atoms): 1,050 to 1,510 s each on 16 vCPUs (AMD EPYC, Intel Xeon).", "r²SCAN+rVV10 elastic constants in VASP, 5 runs (98 to 103 atoms): 1,342 to 2,448 s each on 16 vCPUs (AMD EPYC, Intel Xeon).", "HSE06 levels in VASP, 4 runs (98 to 103 atoms): 226 to 562 s each on 16 vCPUs (AMD EPYC, Intel Xeon).", "r²SCAN optical spectrum in VASP, 4 runs (98 to 103 atoms): 1,031 to 1,670 s each on 16 vCPUs (AMD EPYC).", "r²SCAN+rVV10 elastic constants in VASP, with no result: 3,242 s on 16 vCPUs (AMD EPYC)."]}